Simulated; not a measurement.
{"formula": "Hf6VBi2", "space_group": "P-62m", "property": "orbital make-up of the electronic states", "method": {"name": "r²SCAN, with Löwdin's projections of the states", "program": "our DFT code", "known_error": "In our tests on 61 crystals, our DFT code and VASP agreed within 0.05 eV on a centre and 1 point on a share nine times in ten, but another choice of orbitals often changes a share by 10 to 60% of itself, and typically moves a centre by 0.1 eV, or by 0.3 for an early metal's d and 0.7 for a metal's p."}, "notes": ["Our DFT code projects the states on free atoms' orbitals, made orthogonal by Löwdin's method, and our own script averages over energy, so counts and shares are approximate.", "A shell's centre is the mean energy of the middle 80% of its filled states, over all its element's atoms, and its marks are the means around their 10% and 90% points. Its count includes its share of the bonds, so a formally empty shell has one too.", "Energies are from the Fermi level, and states are counted down to −17 eV. A shell may have gaps between its marks, so its centre is a mean and needn't be a level. Weight in a distant band can pull a mark far out, and the centre too.", "Densities of states are of both spins, and are converged to about 5%, except beside narrow peaks and in dips. Those at the Fermi level are averaged over about 0.1 eV, so beside a steep edge they take in its tail.", "The rest of the states lies in shells that aren't named, such as most elements' outer s, or in no orbital, as between the atoms. Most metals' empty p shells aren't projected on, so their neighbours' counts and shares take in part of that weight.", "These states are calculated without spin–orbit coupling, which would split Bi 6p and Hf 5d.", "The remaining notes are on the crystal's structure and ground state.", "r²SCAN can give a metal moments that are too large, or that the real one lacks, and can choose the wrong order."], "caution": "The crystal's structure or ground state is in some doubt; see the notes after the results.", "structure": {"cell": {"a": 7.819, "c": 3.749}, "sites": [["Hf", "3f", 0.3797, 0, 0], ["Hf", "3g", 0.7604, 0, 0.5], ["V", "1a", 0, 0, 0], ["Bi", "2d", "1/3", "2/3", 0.5]], "relaxed_in": "r²SCAN", "starting_structure": "a calculated one from the Open Quantum Materials Database"}, "values": {"filled_shells": {"Hf 5d": {"electrons_per_atom": 3.1, "centre_eV": -1.91, "lower_mark_eV": -4.8, "upper_mark_eV": -0.5}, "V 3d": {"electrons_per_atom": 4.0, "centre_eV": -1.63, "lower_mark_eV": -2.6, "upper_mark_eV": -0.4}, "Bi 6s": {"electrons_per_atom": 1.5, "centre_eV": -12.1, "lower_mark_eV": -12.8, "upper_mark_eV": -9.3}, "Bi 6p": {"electrons_per_atom": 3.6, "centre_eV": -3.85, "lower_mark_eV": -5.7, "upper_mark_eV": -1.6}}, "states_at_the_fermi_level_per_eV_per_atom": 0.51, "mean_states_per_eV_per_atom_in_ranges_from_the_fermi_level": {"−1.5 to 0 eV": 0.79, "−0.3 to 0 eV": 0.65, "0 to 0.3 eV": 0.75, "0 to 1.5 eV": 0.83}, "shares_at_the_fermi_level_percent": {"Hf 5d": 72, "V 3d": 18, "Bi 6p": 2, "the rest": 7}, "states_at_the_fermi_level_per_eV_per_atom_of_its_element": {"Hf 5d": 0.56, "V 3d": 0.84, "Bi 6s": 0.004, "Bi 6p": 0.055}}, "ground_state": {"method": "r²SCAN", "program": "our DFT code", "energy_above_hull_meV_per_atom": 55, "magnetic_order": "antiferromagnetic", "kind_of_order_is_decided_in_this_method": false}, "notes_on_the_results": {"notes": ["Within 1.5 eV of the Fermi level the density of states, per eV and atom and averaged over about 0.1 eV, is highest (1.19) at −1.05 eV. It stays above half of that from −2.53 to −0.12 eV, which reaches beyond those 1.5 eV. Within 1.5 eV of the Fermi level it is lowest (0.50) at −0.05 eV.", "The remaining notes are on the crystal's structure and ground state.", "The magnetic order is undecided, since the lowest states are too close to rank with confidence.", "In its magnetic order, a distortion strains the crystal by up to 0.7% and shifts atoms by up to 0.07 Å, which is averaged out in the structure that is given."]}, "run_times": {"this_property": ["Our DFT code, r²SCAN single point with density of states (18 atoms, 150 k-points, 810-point k-mesh for the density of states, spin-polarised): 5.5 min on 16 vCPUs (AMD EPYC)."]}}